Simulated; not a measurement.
{"formula": "CuPN2", "space_group": "I-42d", "property": "phonon-limited carrier mobility", "of": {"carriers": "electrons"}, "method": {"name": "Iterated Boltzmann equation with all phonons and electron–phonon matrix elements in PBEsol at the structure given, dipoles and quadrupoles included, on bands that our own script fitted to HSE06's, with spin–orbit coupling in the bands but not in the permittivities", "program": "ABINIT 10.8.3, and our DFT code for HSE06's bands", "known_error": "It leaves out defects, dopants and two-phonon scattering, and in our tests on ten mobilities it gave 0.7 to 3.2 times the measured value, and typically 1.7 times."}, "notes": ["The conductivity mass is the harmonic mean over three axes.", "Values without an axis are means over directions.", "The acoustic phonons' share is that of the resistivity's mean over directions, on the coarser mesh of wavevectors.", "The remaining notes are on the crystal's structure and ground state.", "The gap in r²SCAN is typically 20 to 30% too narrow, by our tests."], "caution": "Some of these results are doubtful; see the notes after them.", "structure": {"cell": {"a": 4.461, "c": 7.692}, "sites": [["Cu", "4a", 0, 0, 0], ["P", "4b", 0, 0, 0.5], ["N", "8d", 0.3341, 0.25, 0.125]], "relaxed_in": "r²SCAN", "starting_structure": "a calculated one from the Materials Project"}, "values": {"drift_mobility_300K_cm2_per_V_s": 700, "drift_mobility_by_axis_300K_cm2_per_V_s": {"a": 740, "c": 620}, "weighted_mobility_300K_cm2_per_V_s": 170, "diffusion_coefficient_300K_cm2_per_s": 18, "momentum_relaxation_time_300K_fs": 160, "acoustic_branches_share_of_resistance_to_nearest_5_percent": 5, "conductivity_mass_300K_in_electron_masses": 0.39, "conductivity_mass_by_axis_300K_in_electron_masses": {"a": 0.35, "c": 0.51}, "density_of_states_mass_of_all_valleys_300K_in_electron_masses": 0.39, "effective_density_of_states_300K_1e19_per_cm3": 0.62, "modelled_seebeck_coefficient_at_1e18_per_cm3_300K_microvolt_per_K": -320, "modelled_highest_power_factor_300K_microwatt_per_cm_K2": 18, "electronic_permittivity": 5.7, "static_permittivity": 10.1, "highest_phonon_energy_meV": 140}, "ground_state": {"method": "r²SCAN", "program": "our DFT code", "energy_above_hull_meV_per_atom": 16, "magnetic_order": "none"}, "notes_on_the_results": {"notes": ["The electrons lie in one valley at Γ.", "The permittivities are PBEsol's, with its gap widened by 1.51 eV, as much as HSE06 widens it between PBEsol's edges. 1/ε∞ − 1/ε₀, together with the polar phonons' energy, sets how strongly those of long wavelength scatter. At shorter wavelengths the scattering keeps more of PBEsol's own screening.", "The Seebeck coefficient and the power factor are from a model with these carriers alone, in which the conductivity is a power of the energy, fitted to the Boltzmann equation's solution. The power factor is the highest within the doping that the model covers, at about 6 × 10¹⁸ per cm³. The model leaves out scattering by dopants, screening by their carriers, and phonon drag. In our tests on 19 samples of seven crystals, within the doping that it covers, it gave 0.3 to 1.4 times the measured Seebeck coefficients, and typically 0.8 times. It gave 1.2 to 6 times four measured power factors. Whether a crystal with so wide a gap can be doped that far isn't calculated. With a third as many wavevectors the power factor is 18% higher.", "With PBEsol's own bands (conductivity mass 0.43 mₑ) and electronic permittivity (6.7), the mobility would be about the same. With a third as many wavevectors for the carriers, the mobility is 14% higher, so a finer mesh would probably lower it further. That is for the mean. The coarser mesh gives 830 in the basal plane and 720 along c."]}, "run_times": {"this_property": ["ABINIT, PBEsol search for band valleys with its ground state (8 atoms, bands with spin–orbit coupling): 24 min on 32 vCPUs (AMD EPYC).", "ABINIT, PBEsol DFPT electron–phonon coupling with its ground state and iterative Boltzmann mobilities (8 atoms, 4×4×4 q-mesh, k-meshes up to 50×50×50 near the band edge, bands with spin–orbit coupling): 3.2 h on 60 vCPUs (Intel Xeon)."]}}